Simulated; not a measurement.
{"formula": "ErAgTe2", "space_group": "P-42_1m", "property": "Pockels effect", "method": {"name": "r²SCAN perturbation theory for χ⁽²⁾, the Raman tensors and the Born charges, and r²SCAN+rVV10 finite displacements for the vibrations at Γ, in a clamped cell at 0 K and at low optical frequency", "program": "Our DFT code, with our own scripts for combining those by Veithen, Gonze and Ghosez's formula", "known_error": "In our tests on three crystals whose gaps in r²SCAN are under 1.5 eV, CdSe's r was 0.9 times the measured one, GaAs's 1.4 times, and CuCl's had the wrong sign."}, "notes": ["r is in Voigt's notation, with x, y and z along a, b and c. Symmetry gives the entries that aren't listed, and all change sign in the inverted crystal.", "Each largest value is over all polarisations of the light and directions of the field. The field's sense, which isn't given, is the one that makes r positive, and its parts' signs follow that.", "A field E changes the refractive index n by −n³rE/2.", "The tests that give the known error had no compound of Er.", "The values leave out spin–orbit coupling.", "The remaining notes are on the crystal's structure and ground state.", "Only estimates put some other structures of this formula higher, so one may still be lower. They rest partly on a stored DFT result in VASP's r²SCAN+rVV10, shifted by a fit to the scale of our DFT code's r²SCAN+rVV10, and partly on a structure that a learned potential relaxed, and DFT didn't.", "Er is calculated as trivalent, with its 4f electrons held in the core, so their moment and levels are left out. Its PAW file is pslibrary's, regenerated with an added f projector that was set by agreement with VASP.", "r²SCAN+rVV10 puts Cu's and Ag's filled d levels too high, so such a compound's gap is typically 0.6 to 1.1 eV too narrow, and can close.", "The ground state's values with spin–orbit coupling are our DFT code's without it, plus the changes that VASP finds in r²SCAN, since our DFT code can't add it with our PAW files that hold 4f electrons in the core."], "caution": "Some of these results are doubtful; see the notes after them.", "structure": {"cell": {"a": 7.056, "c": 4.588}, "sites": [["Ag", "2a", 0, 0, 0], ["Er", "2c", 0, 0.5, 0.1968], ["Te", "4e", 0.2026, 0.7026, 0.7096]], "relaxed_in": "r²SCAN+rVV10", "starting_structure": "a calculated one from the Materials Project"}, "values": {"largest_r_pm_per_V": 1.17, "largest_n3r_pm_per_V": 35.5, "largest_n3r_over_the_permittivity_along_the_field_pm_per_V": 1.97, "of_the_largest_r": {"light_polarised": "at θ = 45° from z and φ = 45° from x", "field": "at θ = 84° from z and φ = 45° from x", "electrons_part_pm_per_V": 0.14, "ions_part_pm_per_V": 1.03, "clamped_permittivity_along_the_field": 18.0, "vibrations_that_give_most": [{"frequency_cm-1": 39, "part_pm_per_V": 1.41, "kinetic_energy": "42% on Ag, 29% on Er and 29% on Te"}, {"frequency_cm-1": 144, "part_pm_per_V": -0.59, "kinetic_energy": "69% on Te and 27% on Er"}, {"frequency_cm-1": 114, "part_pm_per_V": 0.3, "kinetic_energy": "53% on Te, 36% on Ag and 12% on Er"}]}, "r_pm_per_V": {"r41": 1.16, "r63": 0.23}, "electrons_parts_pm_per_V": {"r41": 0.13, "r63": 0.12}, "ions_parts_pm_per_V": {"r41": 1.03, "r63": 0.11}, "refractive_indices_for_light_polarised": {"across c": 3.189, "along c": 3.055}}, "ground_state": {"method": "r²SCAN+rVV10", "program": "our DFT code", "energy_above_hull_meV_per_atom": 0, "magnetic_order_without_4f_moments": "none"}, "notes_on_the_results": {"notes": ["The electrons' response keeps r²SCAN's own gap, which is about 1.2 eV on its k-mesh, though a mesh can miss the band edges. The cell is clamped, as above its acoustic resonances, so the part that a piezoelectric strain adds is left out.", "An assumed error of 0.06 eV/Å² in the force constants could change the largest r by about 0.13 pm/V.", "The product n³r is largest for about the same light and field as r.", "The ratio of n³r to the clamped permittivity along the field is largest for about the same light and field as r.", "The k-points, the basis and the real-space grids leave an error of up to about 7% of the largest entry of χ⁽²⁾ or of the Raman tensors. That is the program's own bound, whose part from the k-points was 2 to 25 times the true error in our tests."]}, "run_times": {"this_property": ["Our DFT code, r²SCAN DFPT Raman tensors and χ⁽²⁾ with their ground state (8 atoms, 80 k-points, 768-point k-mesh for the field's response in a reduced basis): 26 min on 16 vCPUs (Intel Xeon).", "Our DFT code, r²SCAN+rVV10 finite-difference Γ-point phonons with their ground state (8 atoms, 175 k-points): 2.9 min on 16 vCPUs (AMD EPYC).", "Our DFT code, r²SCAN DFPT permittivity and Born charges with their ground state (8 atoms, 175 k-points, 1,400-point k-mesh for the field's response in a reduced basis): 2.1 min on 16 vCPUs (AMD EPYC).", "Together these used 8.2 vCPU-hours."]}}